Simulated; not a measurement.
{"material": "P4/nmm HfSiS(001) on Fm-3m YH₂(110)", "family": "joints between two conductors", "design": {"substrate": "YH2", "film": "HfSiS", "fit": 1}, "method": "One abrupt interface between two stoichiometric slabs in vacuum, at 0 K, with the film strained to the substrate. Indices are on the axes of each space group's standard setting. Each crystal was relaxed beforehand in r²SCAN+rVV10 in VASP. The learned potential PET-MAD ranked its faces and endings, and with D3 chose the arrangement, and but for magnetic metals and some other magnets set the film's thinning and inner displacements and each slab's far face, which DFT holds as they are. r²SCAN+rVV10 in our DFT code (PAW, 480 eV, dipole correction) relaxed up to 6 Å on each side of the interface, and the same atoms of each slab alone, for up to three pairs of endings. The values are those of the pair with the highest work of separation less the cost of its two cuts, which is the potential's less what the bare slabs gain in DFT.", "check_against_measurements": {"summary": "The works were compared with published values for 30 pairs. The 6 pairs of solid elements, whose values rest on estimated surface energies, were 0.27 J/m² off (root mean square), but the 24 of a metal on a carbide, nitride or boride, mostly measured as liquid drops and then raised by 28% (the median by which the solid metals' calculated surface energies exceed their liquids' measured surface tensions), were 1.3 J/m² too high on average, and their differences hardly beat predicting none (1.15 against 1.26 J/m²). The work functions of 41 faces, nearly all of elements, were 0.31 eV off, and 0.11 eV too low on average. Works between other compounds, and the distance, are unchecked. About a fifth of the library was added after this comparison: most of its magnets, ordered alloys and semimetals, every crystal of over 24 atoms, and those with Pr, Nd or a noble gas.", "properties": {"work of separation": {"bar": "missed, with an error in a change of 1.18 J/m², against a bar of 0.45 and 1.44 for predicting no change", "least_change_taken_as_resolved": "1.45 J/m²"}, "contact potential": {"bar": "missed, with an error in a change of 0.41 eV, against a bar of 0.30 and 0.82 for predicting no change", "least_change_taken_as_resolved": "0.45 eV"}}}, "warnings": ["Nothing tests how far the two crystals would react in time, or whether this interface could be grown. Other faces, endings or oxygen contents can give very different values."], "caution": "Some of these results are doubtful; see the notes after them.", "substrate": {"formula": "YH2", "space_group": "Fm-3m", "lattice_lengths_A": [5.192, 5.192, 5.192], "face": "(110)", "cells_in_the_ending": 1, "outer_planes_before_relaxing": "YH₂, YH₂ at 1.8 Å", "on_the_relaxed_bare_face": "each element's outermost atom lies at a depth of 0.0 Å for H and 0.3 Å for Y", "bare_work_function_eV": 1.77}, "film": {"formula": "HfSiS", "space_group": "P4/nmm", "lattice_lengths_A": [3.515, 3.515, 7.999], "face": "(001)", "cells_in_the_ending": 1, "outer_planes_before_relaxing": "S, Hf at 0.9 Å", "on_the_relaxed_bare_face": "each element's outermost atom lies at a depth of 0.0 Å for S, 1.0 Å for Hf and 3.1 Å for Si", "note": "The lattice lengths are the unstrained crystal's, and the bare levels the strained film's.", "bare_work_function_eV": 4.78}, "fit": "3 cells of HfSiS(001) on 2 of YH₂(110), with [100] along [1-10], in 38.1 Å² and 78 atoms; the film is strained by +4.4% and −1.5% in the plane and −0.8% along its normal", "values": {"work_of_separation_J_per_m2": 1.43, "shortest_distance_across_A": 2.68, "contact_potential_eV": 3.01}, "standard_errors": {}, "definitions": {"work_of_separation_J_per_m2": "The energy to part the interface into two relaxed slabs, with the film still strained.", "shortest_distance_across_A": "The shortest distance between an atom of the substrate and one of the film.", "contact_potential_eV": "The film's work function less the substrate's, on the bare faces that join."}, "search": ["the learned potential PET-MAD, with D3's dispersion, relaxed 32 placings, and has a work of separation of 1.75 J/m² for this one", "YH₂ ends, before relaxing and in one cell of its face, in YH₂, YH₂ at 1.8 Å", "HfSiS ends, before relaxing and in one cell of its face, in S, Hf at 0.9 Å"], "other_endings": [], "bonding": "shortest distance across 2.68 Å (S–Y, the film's atom first); contacts within 1.17 times their covalent radii and 0.7 Å of both atoms' shortest: S–Y 7.9 per nm² at 2.68–2.84 Å", "structure": {"cell_A": [[3.671, 0.0, 0.0], [0.0, 10.383, 0.0], [0.0, 0.0, 40.96]], "symbols": "Y H H Y H H Y H H Y H H Y H H Y H H Y H H Y H H Y H H Y H H Y H H Y H H Y H H Y H H S Hf Si Si Hf S S Hf Si Si Hf S S Hf Si Si Hf S S Hf Si Si Hf S S Hf Si Si Hf S S Hf Si Si Hf S", "substrate_atoms": 42, "positions_from_the_learned_potential_A": [[0.01, 10.38, 6.99], [1.84, 1.23, 6.68], [1.85, 3.96, 6.68], [1.84, 2.6, 8.59], [0.0, 3.88, 8.65], [0.0, 1.32, 8.65], [0.0, 10.38, 10.49], [1.84, 1.32, 10.48], [1.84, 3.88, 10.48], [1.84, 2.6, 12.31], [0.0, 3.89, 12.31], [0.0, 1.3, 12.31], [3.67, 0.0, 14.14], [1.83, 1.29, 14.16], [1.83, 3.89, 14.15], [1.83, 2.57, 16.01], [3.67, 3.85, 15.97], [3.67, 1.27, 16.02], [3.67, 10.38, 17.92], [1.83, 1.19, 17.69], [1.83, 3.92, 17.8], [0.01, 5.19, 6.99], [1.84, 6.42, 6.68], [1.85, 9.15, 6.68], [1.84, 7.79, 8.59], [0.0, 9.07, 8.65], [0.0, 6.51, 8.65], [0.0, 5.19, 10.49], [1.84, 6.51, 10.48], [1.84, 9.07, 10.48], [1.84, 7.79, 12.31], [0.0, 9.09, 12.31], [0.0, 6.49, 12.31], [3.67, 5.19, 14.13], [1.83, 6.5, 14.15], [1.83, 9.1, 14.16], [1.83, 7.82, 16.01], [3.67, 9.12, 16.02], [3.67, 6.54, 15.97], [3.67, 5.19, 17.69], [1.83, 6.46, 17.8], [1.83, 9.19, 17.7], [1.83, 10.38, 34.28], [3.66, 8.65, 33.33], [3.66, 10.38, 31.21], [1.82, 8.64, 31.23], [1.83, 10.37, 29.1], [3.66, 8.64, 28.23], [1.83, 10.38, 26.31], [3.66, 8.64, 25.44], [3.66, 10.38, 23.32], [1.83, 8.65, 23.34], [1.83, 10.38, 21.24], [3.66, 8.66, 20.2], [1.83, 6.91, 34.28], [3.66, 5.18, 33.33], [3.66, 6.92, 31.21], [1.82, 5.18, 31.23], [1.83, 6.91, 29.1], [3.66, 5.18, 28.23], [1.83, 6.91, 26.31], [3.66, 5.18, 25.44], [3.66, 6.92, 23.31], [1.83, 5.19, 23.33], [1.83, 6.94, 21.24], [3.66, 5.19, 20.35], [1.83, 3.45, 34.28], [3.66, 1.72, 33.33], [3.66, 3.45, 31.21], [1.82, 1.72, 31.23], [1.83, 3.45, 29.1], [3.66, 1.72, 28.23], [1.83, 3.45, 26.31], [3.66, 1.72, 25.44], [3.66, 3.45, 23.31], [1.83, 1.72, 23.33], [1.83, 3.43, 21.24], [3.66, 1.71, 20.2]], "relaxed_positions_A": [[0.01, 10.38, 6.99], [1.84, 1.23, 6.68], [1.85, 3.96, 6.68], [1.84, 2.6, 8.59], [0.0, 3.88, 8.65], [0.0, 1.32, 8.65], [0.0, 10.38, 10.49], [1.84, 1.32, 10.48], [1.84, 3.88, 10.48], [1.84, 2.6, 12.31], [0.0, 3.89, 12.31], [0.0, 1.3, 12.31], [3.67, 0.0, 14.14], [1.83, 1.29, 14.15], [1.83, 3.88, 14.13], [1.83, 2.57, 15.97], [3.67, 3.84, 15.97], [3.67, 1.28, 16.02], [3.67, 10.38, 17.95], [1.83, 1.21, 17.7], [1.83, 3.91, 17.78], [0.01, 5.19, 6.99], [1.84, 6.42, 6.68], [1.85, 9.15, 6.68], [1.84, 7.79, 8.59], [0.0, 9.07, 8.65], [0.0, 6.51, 8.65], [0.0, 5.19, 10.49], [1.84, 6.51, 10.48], [1.84, 9.07, 10.48], [1.84, 7.79, 12.31], [0.0, 9.09, 12.31], [0.0, 6.49, 12.31], [3.67, 5.19, 14.15], [1.83, 6.5, 14.13], [1.83, 9.1, 14.15], [1.83, 7.81, 15.97], [3.67, 9.11, 16.02], [3.67, 6.54, 15.97], [3.67, 5.19, 17.68], [1.83, 6.47, 17.78], [1.83, 9.17, 17.7], [1.83, 10.38, 34.36], [3.66, 8.65, 33.41], [3.66, 10.38, 31.28], [1.83, 8.65, 31.3], [1.83, 10.38, 29.17], [3.66, 8.65, 28.31], [1.83, 10.38, 26.39], [3.66, 8.65, 25.52], [3.66, 10.38, 23.37], [1.83, 8.66, 23.39], [1.83, 10.38, 21.28], [3.66, 8.69, 20.22], [1.83, 6.92, 34.36], [3.66, 5.19, 33.41], [3.66, 6.92, 31.28], [1.83, 5.19, 31.3], [1.83, 6.92, 29.17], [3.66, 5.19, 28.31], [1.83, 6.92, 26.39], [3.66, 5.19, 25.52], [3.66, 6.93, 23.36], [1.83, 5.19, 23.38], [1.83, 6.95, 21.29], [3.66, 5.19, 20.36], [1.83, 3.46, 34.36], [3.66, 1.73, 33.41], [3.66, 3.46, 31.28], [1.83, 1.73, 31.3], [1.83, 3.46, 29.17], [3.66, 1.73, 28.31], [1.83, 3.46, 26.39], [3.66, 1.73, 25.52], [3.66, 3.45, 23.36], [1.83, 1.72, 23.39], [1.83, 3.42, 21.29], [3.66, 1.69, 20.22]], "largest_force_eV_per_A": 0.021}, "notes_on_the_results": {"warnings": ["HfSiS has few states at its Fermi level, which its faces, strain or doping can therefore move, and it's calculated without spin–orbit coupling."]}, "run_times": ["structure search with the learned potential PET-MAD and D3 (78 atoms): 130 s on 16 vCPUs (AMD EPYC).", "r²SCAN+rVV10 relaxation of a slab in our DFT code, 3 runs (36 to 78 atoms): 27 to 67 s each on 16 vCPUs (AMD EPYC, Intel Xeon).", "r²SCAN+rVV10 single point of a slab in our DFT code, 3 runs (36 to 78 atoms): 29 to 180 s each on 16 vCPUs (AMD EPYC)."]}